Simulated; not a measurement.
{"material": "amorphous B₅₀H₅₀ at 1.441 g/cm³", "family": "covalent amorphous films", "design": {"base": "B", "second": "H", "second_percent": 50, "third": null, "third_percent": 0, "fourth": null, "fourth_percent": 0, "packing": 83}, "method": "VASP, version 6.6.1. Learned potentials (NEP89, and with Si also a NEP fitted to PBEsol) cool six melts of 100 to 155 atoms at the design's density, with springs that keep H₂, N₂ and O₂ from forming, and with Si also keep O from bonding to C or H. Each melt is cooled at four rates, and PET-MAD anneals the lowest in energy of those with no crystallites or stacked layers, so a design can end amorphous only because it was cooled faster. r²SCAN+rVV10 (PAW, one k-point) relaxes each glass's atoms at 0 K, and gives its stresses under strains of 1.5%, in which the potential proposes how the ions follow. Directions in which it slides are pinned, which can raise a modulus and lower κ, and a cell over 1.6 times as stiff as the median is left out. On four cells, r²SCAN gives the spectrum of independent electrons, whose empty bands are raised by HSE06's shift, and a finite field gives ε∞ and the Born charges, for κ. Where those miss their sum rule by over 0.015 e an atom the field is run again, and one that stays over 0.1 is left out. The index is from that ε∞, with the spectrum's dispersion. A cell has no ε∞ where its r²SCAN gap at the field's one k-point is under 0.25 eV, or where ε∞ differs by over 1.4 times between axes, is over 20, or lies far above its own spectrum's sum. Each cell's numbers of atoms are rounded so that it has an even number of electrons. The random starts are fixed, so a design always gives the same cells, and designs a point or two apart often share some.", "check_against_measurements": {"summary": "Against measurements on deposited films, at their measured densities, this method's mean error, and its root-mean-square error in a change, were: Young's modulus 15% high and 31% (9 cases, and 4 with no value); index 31% high and 76% (10 cases, and 7 with no value); dielectric constant κ 4% low and 23% (13 cases, and 1 with no value). Over amorphous materials of all sorts, they were 1% high and 2% for 50 bond lengths, and 1% high and 13% for 53 coordination numbers. The index did no better than predicting no change. No formation energy or thermal conductivity was compared.", "properties": {"Young's modulus": {"bar": "missed, with an error in a change of 31%, against a bar of 22% and 143% for predicting no change", "least_change_taken_as_resolved": "37%"}, "dielectric constant κ": {"bar": "missed, with an error in a change of 23%, against a bar of 15% and 40% for predicting no change", "least_change_taken_as_resolved": "27%"}, "mean bond length": {"bar": "missed, with an error in a change of 2.7% among films, against a bar of 2% and 22% for predicting no change", "least_change_taken_as_resolved": "4%"}, "mean coordination number": {"bar": "missed, with an error in a change of 13% (15% among films), against a bar of 10% and 69% for predicting no change", "least_change_taken_as_resolved": "17%"}}, "failed": {"refractive index": "an error in a change of 76%, against a bar of 3.5% and 18% for predicting no change"}}, "no_result": "Too few cells gave a relaxed glass. At this density 6 of the 6 melts ended with a large hole, or with no network that runs through the cell in all three directions, and are left out.", "run_times": ["melt and quenches on learned NEPs in LAMMPS, and an anneal on PET-MAD-S 1.6, 6 runs (154 atoms): 5,553 to 10,540 s each on 4 vCPUs (AMD EPYC, Intel Xeon)."]}